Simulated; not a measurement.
{"formula": "Cs2Li14Pb3O14", "space_group": "Immm", "property": "Seebeck coefficient against doping and temperature", "of": {"carriers": "electrons"}, "method": {"name": "Boltzmann equation at a constant relaxation time, on HSE06's bands with spin–orbit coupling, as our own script fitted them to its levels and r²SCAN's", "program": "The DFT code and BoltzTraP2 26.3.1", "known_error": "In our only tests with gaps over 1 eV in r²SCAN, on three oxides and TiCoSb, whose gaps reach 2.2 eV, it fell short of all 14 measured coefficients, typically by a third."}, "notes": ["BoltzTraP2 interpolated the bands from 158 k-points that symmetry leaves distinct, and misses further points near the edges by about 4 meV.", "Each mass is that of one parabolic band with as many electrons and the same conductivity or Seebeck coefficient.", "The values without an axis are for grains of all orientations side by side.", "While one sign of carrier conducts, the coefficient depends on how the relaxation time changes with energy, and not on its length. The second set of values has scattering in proportion to the density of states, which in doped crystals missed measurements by more, nearly always falling short, and sometimes had the wrong sign.", "The highest power factor is sought among the dopings of 10¹⁷ to 10²¹ per cm³ that give the coefficient the carriers' own sign, and leave the Fermi level within 0.5 eV of the gap.", "Doping only moves the Fermi level in the static crystal's bands, which is crude at 10²¹ per cm³. Phonon drag and polarons are left out, and whether the crystal can be so doped or so heated isn't calculated.", "The remaining notes are on the crystal's structure and ground state.", "The gap in r²SCAN is typically 20 to 30% too narrow, by our tests."], "caution": "Some of these results are doubtful; see the notes after them.", "structure": {"cell": {"a": 7.323, "b": 7.994, "c": 12.95}, "sites": [["Cs", "4e", 0.2665, 0, 0], ["Li", "4g", 0, 0.3432, 0], ["Li", "8l", 0, 0.3543, 0.2683], ["Li", "16o", 0.2273, 0.3451, 0.1352], ["Pb", "2c", 0.5, 0.5, 0], ["Pb", "4i", 0, 0, 0.2298], ["O", "4f", 0.2056, 0.5, 0], ["O", "8l", 0, 0.1847, 0.3722], ["O", "8l", 0, 0.2208, 0.1318], ["O", "8m", 0.2908, 0, 0.2506]], "relaxed_in": "r²SCAN", "starting_structure": "a calculated one from the Materials Cloud three-dimensional crystals database, as copied in the data set Massive Atomic Diversity"}, "values": {"net_doping_per_cm3": [1e+18, 1e+19, 1e+20, 1e+21], "seebeck_coefficient_microvolt_per_K": {"300 K": [-423, -231, -80, -20], "600 K": [-516, -320, -142, -38], "900 K": [-571, -374, -188, -53]}, "seebeck_coefficient_with_scattering_by_density_of_states_microvolt_per_K": {"300 K": [-370, -183, -47, 8], "600 K": [-459, -264, -93, 7], "900 K": [-510, -314, -130, 1]}, "seebeck_coefficient_by_axis_microvolt_per_K": {"a": {"300 K": [-425, -233, -82, -25], "600 K": [-520, -324, -147, -49], "900 K": [-578, -381, -196, -67]}, "b": {"300 K": [-421, -229, -77, -6], "600 K": [-511, -315, -136, -10], "900 K": [-562, -364, -176, -18]}, "c": {"300 K": [-422, -230, -79, -21], "600 K": [-514, -318, -140, -38], "900 K": [-569, -372, -186, -50]}}, "conductivity_over_relaxation_time_1e18_per_ohm_m_s": {"300 K": [0.048, 0.48, 4.4, 28], "600 K": [0.045, 0.44, 4.1, 27], "900 K": [0.041, 0.41, 3.8, 25]}, "conductivity_over_relaxation_time_by_axis_1e18_per_ohm_m_s": {"a": {"300 K": [0.065, 0.64, 6.1, 45], "600 K": [0.061, 0.61, 5.8, 43], "900 K": [0.058, 0.57, 5.5, 42]}, "b": {"300 K": [0.042, 0.41, 3.7, 18], "600 K": [0.038, 0.37, 3.4, 17], "900 K": [0.033, 0.33, 3.1, 15]}, "c": {"300 K": [0.038, 0.37, 3.4, 21], "600 K": [0.035, 0.34, 3.2, 20], "900 K": [0.031, 0.31, 2.9, 19]}}, "fermi_level_above_the_conduction_band_bottom_eV": {"300 K": [-0.06, 0.0, 0.12, 0.47], "600 K": [-0.18, -0.06, 0.1, 0.46], "900 K": [-0.32, -0.14, 0.07, 0.44]}, "conductivity_mass_in_electron_masses": {"300 K": [0.59, 0.59, 0.64, 1.0], "600 K": [0.63, 0.64, 0.68, 1.1], "900 K": [0.69, 0.69, 0.73, 1.1]}, "seebeck_mass_in_electron_masses": {"300 K": [0.58, 0.58, 0.6, 0.67], "600 K": [0.59, 0.6, 0.61, 0.63], "900 K": [0.61, 0.61, 0.62, 0.6]}, "highest_power_factor_over_relaxation_time_1e10_W_per_m_K2_s": {"300 K": 3.1, "600 K": 8.4, "900 K": 14}, "doping_at_that_power_factor_per_cm3": {"300 K": 4e+19, "600 K": 1e+20, "900 K": 2e+20}, "seebeck_coefficient_at_that_power_factor_microvolt_per_K": {"300 K": -135, "600 K": -140, "900 K": -148}, "gap_of_these_bands_eV": 3.4}, "ground_state": {"method": "r²SCAN", "program": "dft", "energy_above_hull_meV_per_atom": 0, "magnetic_order": "none"}, "notes_on_the_results": {"notes": ["The bands are r²SCAN's, corrected by a fit to HSE06's own levels at 48 k-points. Near the edges the fit misses a point that is left out of it by about 17 meV, on average.", "The bands have a gap of 3.40 eV, against a gap of 2.53 eV in r²SCAN with spin–orbit coupling.", "Within 0.3 eV of their bottom, the conduction bands have minima at Γ (one valley). Near the valence band's top the fit misses one of HSE06's own levels by 72 meV."]}, "run_times": {"this_property": ["r²SCAN+SOC single point with band energies, 7 runs (33 atoms, 32 k-points): from 18 s (bands at 18 k-points) to 74 s (bands at 22 k-points) on 16 vCPUs, summing to 4.5 min.", "Gaussian-process model of a hybrid's correction to the bands, 4 runs: 1 to 2 s each on 4 vCPUs (AMD EPYC), summing to 7 s.", "HSE06+SOC single point with band energies, 7 runs (33 atoms, 16 k-points, bands at 6 k-points, light settings): 67 s to 2.6 min each on 32 vCPUs, summing to 15 min.", "BoltzTraP2, band interpolation and Boltzmann transport (33 atoms, 23 bands, 158 irreducible k-points): 7 s on 4 vCPUs (AMD EPYC).", "BoltzTraP2, band interpolation and search for valleys (33 atoms, 23 bands, 158 irreducible k-points): 3 s on 4 vCPUs (AMD EPYC).", "Together these used 9.1 vCPU-hours."]}}